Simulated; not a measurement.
{"formula": "CuMgCoO4", "space_group": "Imma", "property": "band gap and magnetic moments under pressure", "method": {"name": "r²SCAN+U (U = 2.3 eV on Co), from cells of slightly less and more volume with the shape and atoms relaxed, at 0 K", "program": "dft", "known_error": "In our tests of r²SCAN on nine mostly stiff crystals without moments, the gap's dE/d ln V was on average 1.0 eV from the measured one and its dE/dP 7 meV per GPa, though a soft crystal's error per GPa can be many times that, and those tests say nothing of a magnet's slopes."}, "notes": ["The remaining notes are on the crystal's structure and ground state.", "r²SCAN binds monovalent Cu in oxides too weakly against divalent Cu and the metal, by about 0.1 eV for each Cu atom in our test against measurement. So it makes Cu₂O unstable against CuO and Cu, though the real one is stable.", "r²SCAN+U can choose the wrong magnetic order, or give one to a crystal that really has none."], "caution": "Some of these results are doubtful; see the notes after them.", "structure": {"cell": {"a": 5.76, "b": 5.805, "c": 8.208}, "sites": [["Cu", "4a", 0, 0, 0], ["Mg", "4e", 0, 0.25, 0.6238], ["Co", "4c", 0.25, 0.25, 0.25], ["O", "8h", 0, 0.0302, 0.2419], ["O", "8i", 0.2303, 0.25, 0.0181]], "relaxed_in": "r²SCAN+U (U = 2.3 eV on Co)", "starting_structure": "a calculated one from the Alexandria database"}, "values": {"gap_slope_with_pressure_meV_per_GPa": 1.2, "gap_slope_with_log_volume_eV": -0.24, "least_direct_gap_slope_with_log_volume_eV": -0.68, "log_moment_slope_with_log_volume": 0.11, "hydrostatic_bulk_modulus_GPa": 193}, "ground_state": {"method": "r²SCAN+U", "program": "dft", "energy_above_hull_meV_per_atom": 8, "band_gap_eV": 0.86, "magnetic_order": "antiferromagnetic"}, "notes_on_the_results": {"notes": ["With 2% less and more volume (steps of 0.02 in ln V), and the shape and atoms relaxed, in the same magnetic order, the pressure changes by +4.02 and −3.68 GPa, which is a bulk modulus of 193 GPa. Each 1% of volume changes a by 0.33%, b by 0.34% and c by 0.33%.", "The r²SCAN+U gap changes by +5 meV when squeezed and by −5 meV when stretched, so dE/d ln V is −0.24 eV and dE/dP is 1.2 meV per GPa.", "The least direct gap changes by +14 meV when squeezed and by −13 meV when stretched, so its dE/d ln V is −0.68 eV and its dE/dP is 3.5 meV per GPa.", "The integral of the spin density's size, which is 0.30 μB per atom, changes by −0.22% when squeezed and by +0.22% when stretched, so d ln m/d ln V is 0.11.", "A slope of under 1 eV in the volume is within the method's error, so even its sign is unsure.", "The remaining notes are on the crystal's structure and ground state.", "The crystal has moments on Cu, which has no U, and in our tests on such compounds the gap in r²SCAN+U was typically a third of HSE06's."]}, "run_times": {"this_property": ["r²SCAN+U relaxation in a fixed cell, 6 runs (28 atoms, 150 k-points, spin-polarised): from 20 s (1 step) to 54 s (4 steps) on 16 vCPUs (AMD EPYC), summing to 4.1 min.", "r²SCAN+U single point with band energies, 3 runs (28 atoms, 150 k-points, bands at 49 k-points, spin-polarised): 29 to 45 s each on 16 vCPUs (AMD EPYC), summing to 1.7 min.", "Together these used 93 vCPU-minutes."]}}